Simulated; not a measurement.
{"formula": "LiNpBr6", "space_group": "R-3", "property": "magnetic ground state among collinear orders", "method": {"name": "r²SCAN+U (U = 1 eV on Np)", "program": "dft", "known_error": "Our tests don't give its error for the magnetic order of a compound of Np or Pu, and it can choose the wrong order, or give one to a crystal that really has none."}, "notes": ["The moments are spins alone, and a site's is that within a sphere whose radius is about 0.4 of its atom's shortest bond.", "The values with spin–orbit coupling rest on a further run, with no atom moved and the spins started along c. All the others leave it out. A small change in an actinide's spin doesn't show that the coupling matters little.", "The moments on neptunium are the spins alone, without the orbital moment, which opposes the spin and is usually as large or larger. The real moments on neptunium, and their order, may be quite different, or they may vanish.", "With spin–orbit coupling a gap in r²SCAN+U is usually too narrow, so it needn't be nearer the real one than the gap without."], "caution": "Some of these results are doubtful; see the notes after them.", "values": {"magnetic_order": "antiferromagnetic", "kind_of_order_is_decided_in_this_method": true, "net_moment_μB_per_formula_unit": 0.0, "site_moments_μB": {"Np": [2.53, -2.53], "Br": [0.09, -0.09]}, "with_spin_orbit": {"sizes_of_spin_moments_μB": {"Np": 2.33}}, "without_it_on_the_same_k_points": {"sizes_of_spin_moments_μB": {"Np": 2.53}}, "list_of_orders": [{"order": "the ground state's order (spins opposed in 2/3 of the Np–Np pairs at 6.80 Å and 1/3 at 7.44 Å)", "energy_meV_per_magnetic_atom": -2.6}, {"order": "spins opposed in 2/3 of the Np–Np pairs at 6.80 Å and 2/3 at 7.44 Å", "energy_meV_per_magnetic_atom": -2.3}, {"order": "parallel spins", "energy_meV_per_magnetic_atom": 0}, {"order": "spins opposed in none of the Np–Np pairs at 6.80 Å and all at 7.44 Å", "energy_meV_per_magnetic_atom": 1.2}]}, "structure": {"cell": {"a": 6.798, "c": 18.956}, "sites": [["Li", "3a", 0, 0, 0], ["Np", "3b", 0, 0, 0.5], ["Br", "18f", 0.0093, 0.3477, 0.25]], "relaxed_in": "r²SCAN+U (U = 1 eV on Np)", "starting_structure": "a calculated one from the Open Quantum Materials Database"}, "ground_state": {"method": "r²SCAN+U", "program": "dft", "energy_above_hull_meV_per_atom": 91}, "notes_on_the_results": {"notes": ["By their coarse meshes of k-points, the list's energies can be several meV off.", "Spins are opposed in 2/3 of the Np–Np pairs at 6.80 Å and in 1/3 at 7.44 Å. The spins form alternating (101) layers, 5.6 Å apart. With its spins parallel, the net moment is 2.00 μB per formula unit, which counts the spin outside the spheres too.", "This is the lowest state found from five collinear starts. The list's distances and energies, per Np, are from rougher runs with fewer k-points, on the structure relaxed from parallel spins. With the full k-points, and relaxed only where that promised a gain, this state lies 2.4 meV per Np below parallel spins. Relaxing this order promised next to no gain, so its structure is the one to which the parallel start relaxed. The list leaves out the state without moments, which lies at +1164.", "The electrons with a U may settle in several states, and this is the lowest that a search found in this cell."]}}